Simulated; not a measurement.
{"formula": "TlHg2PaCl6", "space_group": "Fm-3m", "property": "band gap", "method": {"name": "HSE06, without phonons or spin–orbit coupling, but for the values that name the coupling", "program": "dft", "known_error": "In our three tests on gaps that end in an empty f level, HSE06 without spin–orbit coupling lay 0 to 1.1 eV above the measured optical gap."}, "notes": ["The change that spin–orbit coupling makes to the gap is from HSE06 made self-consistent with it.", "In our tests on five halides of Tl or Pb, HSE06's gap with the coupling was 0.4 to 1.0 eV narrower than the measured one.", "The remaining notes are on the crystal's structure and ground state.", "Few compounds of Pa have been made, so a missing competing phase is likelier than usual."], "structure": {"cell": {"a": 11.283}, "sites": [["Tl", "4a", 0, 0, 0], ["Hg", "8c", 0.25, 0.25, 0.25], ["Pa", "4b", 0.5, 0.5, 0.5], ["Cl", "24e", 0.2743, 0, 0]], "relaxed_in": "r²SCAN+rVV10", "starting_structure": "a calculated one from the Alexandria database"}, "values": {"band_gap_eV": 2.35, "gap_type": "direct", "valence_top_at": "X", "conduction_bottom_at": "X", "least_direct_gap_eV": 2.35, "band_gap_with_spin_orbit_eV": 2.17, "least_direct_gap_with_spin_orbit_eV": 2.17}, "ground_state": {"method": "r²SCAN+rVV10", "program": "dft", "energy_above_hull_meV_per_atom": 107, "band_gap_eV": 1.44, "band_gap_with_spin_orbit_eV": 1.3, "magnetic_order": "none"}, "run_times": {"this_property": ["HSE06 single point, 2 runs (10 atoms): 25 s (16 k-points) and 42 s (4×4×4 k-mesh) on 16 vCPUs (Intel Xeon).", "HSE06+SOC single point (10 atoms, 16 k-points): 1.8 min on 16 vCPUs (Intel Xeon).", "Together these used 46 vCPU-minutes."]}}